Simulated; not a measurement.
{"formula": "Ta2NiSe5", "space_group": "Cmcm", "property": "relaxed structure and formation energy", "method": {"name": "r²SCAN+rVV10", "program": "dft", "known_error": "On layered crystals in our tests, it missed measured formation enthalpies by 0.08 eV per atom and volumes by 1.9% on average. Its competing phases and elements may have used any of our builds. Put on one zero, their energies agreed within 0.13 meV per atom in nine of ten, but about one magnetic run in fifty ended in another state."}, "notes": ["A learned potential took the relaxation's first steps, and DFT finished it. No distortion of lower symmetry was looked for, except any that an order of spins or orbitals brings, so the crystal may be unstable against one.", "The values with spin–orbit coupling rest on a further run, with no atom moved. All the others leave it out.", "The hull is built from a list of measured and predicted phases of these elements, in the same method. Most of those were relaxed by a learned potential and then loosely by DFT, which in a few left the potential's cell as it was.", "In our tests the cohesive energies of 22 transition metals missed by 0.4 eV per atom on average, and a compound carries its elements' errors in proportion.", "A label such as Se1 counts that element's sites, in the structure's order.", "The formation energy is relative to ferromagnetic fcc Ni, bcc Ta and trigonal Se.", "Our list of phases has no other structure of this formula, so none was compared."], "caution": "Some of these results are doubtful; see the notes after them.", "values": {"formation_energy_eV_per_atom": -0.833, "energy_above_hull_meV_per_atom": 0, "cohesive_energy_eV_per_atom": 5.22, "band_gap_eV": 0.0, "states_at_fermi_level_per_eV_per_atom": 0.18, "unenhanced_sommerfeld_coefficient_mJ_per_K2_per_mol_of_atoms": 0.43, "density_g_per_cm3": 7.65, "volume_Å3_per_atom": 22.13, "magnetic_order": "none", "formation_energy_with_spin_orbit_eV_per_atom": -0.831, "band_gap_with_spin_orbit_eV": 0.0, "states_at_fermi_level_with_spin_orbit_per_eV_per_atom": 0.18, "dimensions_of_bonding": 2, "is_polar": false, "nearest_neighbours_Å": {"Ni–Se": 2.33, "Ta–Se": 2.55}, "neighbours": {"Ni": "4 Se (2 at 2.33 and 2 at 2.36 Å) and 4 Ta at 2.80 Å [NiSe₄ tetrahedron, angles 95 to 117°]", "Ta": "6 Se at 2.55 to 2.68 Å and 2 Ni at 2.80 Å [TaSe₆ octahedron, angles 84 to 103°]", "Se1": "2 Ni at 2.36 Å and 2 Ta at 2.56 Å", "Se2": "1 Ni at 2.33 Å and 2 Ta at 2.55 Å", "Se3": "3 Ta (2 at 2.62 and 1 at 2.68 Å)"}, "shortest_distances_of_other_pairs_Å": {"Ni–Ni": 3.5, "Ta–Ta": 3.5}, "lowest_mixture_of_other_formulas": [{"formula": "TaSe2", "space_group": "P6_3/mmc", "share_of_atoms": 0.521, "formation_energy_eV_per_atom": -0.938, "structure_is_from": "the Materials Project"}, {"formula": "Ta2Ni3Se8", "space_group": "Pbam", "share_of_atoms": 0.451, "formation_energy_eV_per_atom": -0.685, "structure_is_from": "the Materials Project"}, {"formula": "TaNi3", "space_group": "I4/mmm", "share_of_atoms": 0.028, "formation_energy_eV_per_atom": -0.346, "structure_is_from": "the Materials Project"}], "energy_above_that_mixture_meV_per_atom": -25}, "structure": {"cell": {"a": 3.497, "b": 12.941, "c": 15.649}, "sites": [["Ni", "4c", 0, 0.2035, 0.25], ["Ta", "8f", 0, 0.2777, 0.611], ["Se", "4c", 0, 0.8265, 0.25], ["Se", "8f", 0, 0.0834, 0.1393], ["Se", "8f", 0, 0.3532, 0.0487]], "relaxed_in": "r²SCAN+rVV10", "before_relaxation": {"source": "a calculated one from the Materials Project", "space_group": "Cmcm", "cell": {"a": 3.516, "b": 13.421, "c": 15.725}, "sites": [["Ni", "4c", 0, 0.203, 0.25], ["Ta", "8f", 0, 0.2782, 0.6106], ["Se", "4c", 0, 0.8214, 0.25], ["Se", "8f", 0, 0.0878, 0.1389], ["Se", "8f", 0, 0.3488, 0.0493]]}}, "notes_on_the_results": {"notes": ["The states at the Fermi level are averaged over about 0.1 eV. Its bands overlap so little that this average may be what gives it most of them, so they and the Sommerfeld coefficient are only rough.", "Through its 4 Se, Ni shares edges with 4 Ta, and corners with 2 Ni (Ni–Se–Ni 95°). Through its 6 Se, Ta shares edges with 2 Ni and 4 Ta, and a corner with 1 Ta (Ta–Se–Ta 116°).", "The strongest bonds, judged by their lengths, form layers, and the shortest contact between those is Se–Se at 3.73 Å.", "The relaxed crystal is itself among the listed phases, one from the Materials Project, and the Materials Project or the COD lists a sample in its space group.", "No lower state came from starting with parallel or opposed spins.", "It has no gap, as the valence and conduction bands overlap, by at least 0.11 eV.", "With spin–orbit coupling it has no gap, as the valence and conduction bands overlap by at least 0.07 eV. Without it there is none, as they overlap by at least 0.11 eV. The two overlaps come from different k-points, so a change in them needn't all be the coupling's.", "Its bands, in r²SCAN+rVV10, touch or overlap only slightly, and that functional can close a real gap."]}, "run_times": {"relaxation_and_ground_state": ["r²SCAN+rVV10 single point (16 atoms, 40 k-points, spin-polarised): 32 s on 4 vCPUs (AMD EPYC).", "r²SCAN+rVV10 single point, 10 runs (light settings): from 9 s (16 atoms, 120 k-points) to 55 s (32 atoms, 90 k-points, spin-polarised) on 16 vCPUs (AMD EPYC), summing to 4.2 min.", "r²SCAN+rVV10 relaxation, 3 runs (16 atoms): from 17 s (225 k-points, 2 steps) to 46 s (225 k-points, 8 steps) on 16 vCPUs (AMD EPYC), summing to 81 s.", "r²SCAN+rVV10 single point with band energies, 3 runs (16 atoms, 160 k-points): from 16 s (bands at 39 k-points) to 41 s (bands at 430 k-points) on 16 vCPUs (AMD EPYC), summing to 83 s.", "r²SCAN+rVV10 single point with density of states (16 atoms, 54 k-points, 432-point k-mesh for the density of states): 17 s on 16 vCPUs (AMD EPYC).", "r²SCAN+rVV10+SOC single point with density of states (16 atoms, 54 k-points, 432-point k-mesh for the density of states): 7.4 min on 16 vCPUs (AMD EPYC).", "r²SCAN+rVV10+SOC single point with band energies (16 atoms, 54 k-points, bands at 12 k-points): 29 s on 16 vCPUs (AMD EPYC).", "Together these used 4.1 vCPU-hours."]}}